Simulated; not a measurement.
{"step": "Ti(Cp)* → Ti* + (Cp)*", "abbreviations": {"Cp": "cyclopentadienyl, C5H5"}, "face": "C49-TiSi₂(021)", "about": "Part of a network of reactions for the thermal atomic layer deposition of TiSi2 on itself. The slab was cut from the crystal at rev-vdW-DF2's lattice (a = 3.537, b = 13.585, c = 3.572 Å), and is 8.6 Å thick, with its lowest 56% of atoms held and Si outermost. In rev-vdW-DF2 it had the lowest surface energy, by only 0.1%, of 34 endings of 9 low-index faces that aren't polar, each in its smallest cell, at chemical potentials midway between those of the film's equilibria with its two neighbouring solids. In rev-vdW-DF2's tests of this slab with Cl, CO and an adatom, a finer k-mesh than the energies' moved an energy of adsorption by up to 0.010 eV (0.7%), a wider cell (where the site was the same) by 0.01 eV (0.8%), and more held layers by 0.04 eV (3.3%), where the percentages are of those energies' mean size. By rev-vdW-DF2's static energies this ending would take up more Si even at the film's Si-poor limit, so a lone fragment here binds to a face that would probably be partly covered. The solid TiSi2 of a cycle's reactions is the usual form, against which this one's static energy is -0.015 eV an atom in rev-vdW-DF2. The film is taken to be this form of the crystal, though it may grow in another, or be amorphous.", "method": "Plane-wave PAW DFT in our DFT code. rev-vdW-DF2 made the structures and vibrations, from starts that learned potentials proposed, and r²SCAN+rVV10, optB88-vdW and RPBE are single points on those structures. optB88-vdW is close kin to rev-vdW-DF2, so their agreement shows little, and RPBE has no dispersion, so it binds large fragments too weakly. A star marks what is adsorbed. Each fragment is alone in its cell on a clean face, where a film that grows is crowded and rough. Energies are electronic, with no zero-point energy unless they say so. The slab is Ti30Si60, with its lowest 50 atoms held, in a cell of 1.36 nm² by 27.5 Å, with a dipole correction. Its k-mesh is 2×2 shifted for structures and 3×3 for energies, which are extrapolated from a Gaussian smearing of 0.2 eV. Each energy had a search for lower electronic states. rev-vdW-DF2's also tested for a magnet, and the other methods have spin only where it found one. Wavenumbers are with the slab held still, so by the reduced mass the stretch of a bond to one of its atoms is too low, by up to about half where that atom is much the lighter. Reactants and products are each at their lowest found, and apart, from runs that aren't among those timed here. Atoms count as bonded within 1.22 times the sum of their covalent radii plus 0.1 Å, and hollows of different stacking aren't told apart.", "search": "The learned potential PET-MAD began 32 scans, and refined the lowest, which it also tried at 24 other places. Another learned potential climbed from 32 copies of the lowest tops. DFT tried 3 of the lowest paths, and a lower one may exist. Moves between sites and conformers are taken to be faster than the step. One calculator jumped between all these structures, which is the likely cause of any warning on its trajectory's energy.", "known_errors": ["Against 15 barriers of small molecules on Ru, Rh, Ir and NiAl, derived from measurements (three are those of functionals that match molecular beams, one of them RPBE), the mean absolute error was 0.41 eV (46% of the mean size) in rev-vdW-DF2, 0.50 (55%) in r²SCAN+rVV10, 0.35 (39%) in optB88-vdW and 0.16 (18%) in RPBE. On average rev-vdW-DF2 put the 7 from the gas 0.56 eV (77%) too low, the 5 splittings on the surface 0.29 eV (31%) too low and the 3 recombinations 0.28 eV (22%) too high. In rev-vdW-DF2, 29 differences between them of over 0.2 eV (0.87 on average) were 58% off, and 86% had the right sign. So rev-vdW-DF2 missed our pass mark (0.2 eV and 25%, with differences under 50% off and 85% right in sign). RPBE met it. Trends between faces are barely tested. No measured case had a halogen, a precursor or a large ligand, or was on Mo or a silicide.", "In all 26 whole reactions that were checked against tabulated enthalpies (of metal halides, carbonyls and RuO₄), all four methods put the way from the gaseous precursor to the film too far uphill, by a mean 1.6 to 1.9 eV a molecule (47% to 57% of the mean size). Their spread doesn't show this error, and how it's shared among the steps is unknown.", "A random 162 steps were searched again on PET-MAD alone, about three times as hard and from another seed. In rev-vdW-DF2 its top was over 0.1 eV lower (about 14% of a typical barrier) in 24, and that much higher in 11. Only 10 of the lower ones were converged saddles that lead to the products, and those were at most 0.5 eV lower.", "As a test of the program alone, VASP made r²SCAN+rVV10 single points on the same structures for 1099 steps of smaller fragments without spin. Its barriers differed from our DFT code's by a mean 0.004 eV (0.6% of their mean size), and by at most 0.03."], "outcome": "On the lowest proposed path DFT found no saddle, and its products relaxed straight back to the reactants. The path may rise further, so the barrier is a lower bound for it. The top is no stationary point: DFT relaxed it with its reacting coordinates held where PET-MAD's path was highest, and with springs on any other bond within the adsorbate that was about to part.", "top_above_the_reactants_eV": {"rev-vdW-DF2": 2.37, "r²SCAN+rVV10": 2.47, "optB88-vdW": 2.34, "RPBE": 2.15, "range": "0.32 eV, 14% of their mean size (0.13 eV without RPBE)"}, "reaction_energy_eV": {"rev-vdW-DF2": 1.97, "r²SCAN+rVV10": 2.03, "optB88-vdW": 1.97, "RPBE": 2.16, "range": "0.19 eV, 9% of their mean size (0.06 eV without RPBE)", "signs": "agree"}, "rates": {"about": "By transition-state theory, at kT/h over the highest in free energy of the top and the two sides, with no tunnelling, diffusion or count of equivalent paths. Where two fragments meet, a constant is per site, and is to be multiplied by both coverages. The adsorbate's atoms vibrate harmonically on a rigid slab, with imaginary modes and those under 50 cm⁻¹ raised to that, which understates the entropy of what is loosely bound.", "°C": [200, 300, 400], "forward": {"rev-vdW-DF2_zero_point_change_to_the_top_eV": -0.05, "rev-vdW-DF2_prefactor_over_the_top_at_300_°C_per_s": "4.2e+12", "log10_rate_constant_per_s": {"rev-vdW-DF2": [-12.2, -7.8, -4.7], "r²SCAN+rVV10": [-13.1, -8.6, -5.4], "optB88-vdW": [-11.8, -7.5, -4.4], "RPBE": [-10.0, -5.9, -3.1], "range": [3.1, 2.7, 2.3], "range_without_RPBE": [1.3, 1.1, 1.0]}}, "backward": {"rev-vdW-DF2_zero_point_change_to_the_top_eV": -0.02, "rev-vdW-DF2_prefactor_over_the_top_at_300_°C_per_s": "7.8e+12", "log10_rate_constant_per_s": {"rev-vdW-DF2": [8.7, 9.5, 10.0], "r²SCAN+rVV10": [8.4, 9.2, 9.8], "optB88-vdW": [9.1, 9.8, 10.3], "RPBE": [13.0, 13.1, 13.1], "range": [4.6, 3.9, 3.3], "range_without_RPBE": [0.7, 0.6, 0.5]}}}, "in_rev-vdW-DF2": {"apart": {"Ti(Cp)*": "Ti to 4 Si and 2 Ti", "Ti*": "Ti to 4 Si and 2 Ti", "(Cp)*": "C to 1 Si"}, "along_the_path": {"before": {"eV_against_the_top_on_the_structures_mesh": -2.35, "parting_Ti1–C2_Å": 2.38, "bonded": "Ti to 4 Si and 2 Ti"}, "top": {"eV_against_the_top_on_the_structures_mesh": 0.0, "parting_Ti1–C2_Å": 4.0, "bonded": "Ti to 4 Si and 2 Ti; C to 1 Si"}}, "at_the_top": {"bonds_to_the_slab_Å": {"Ti1–Si(s)": [2.44, 2.44, 2.5, 2.91], "Ti1–Ti(s)": [2.79, 2.82], "C4–Si(s)": [2.03]}, "own_bonds_Å": {"C2–C4": 1.48, "C4–C6": 1.48, "C6–C8": 1.36, "C2–C10": 1.37, "C8–C10": 1.45}, "bader_charge_e": 0.4, "bader_charges_e": {"Ti1": 0.97, "C2": -0.08, "C4": -0.51, "C6": -0.06, "C8": -0.04, "C10": -0.06}, "work_function_eV": {"clean": 4.95, "with_it": 4.52}, "d_band_centre_of_the_bonded_atoms_when_clean_eV": 1.01, "largest_move_of_a_slab_atom_Å": 0.34, "wavenumbers_cm-1": "6 24 71 105 170 183 234 252 262 555 616 697 734 803 807 884 893 903 951 977 1016 1072 1100 1198 1272 1366 1425 1526 2974 3102 3112 3125 3132", "structure_Å": "Ti1 0.00 0.00 0.53; C2 2.69 1.65 2.99; H3 3.37 0.80 2.90; C4 2.66 2.79 2.05; H5 3.63 3.23 1.77; C6 1.65 3.71 2.62; H7 1.42 4.70 2.22; C8 1.07 3.11 3.70; H9 0.26 3.52 4.31; C10 1.71 1.83 3.93; H11 1.47 1.14 4.74; Si(s) -0.23 -0.28 -1.95; Ti(s) -0.41 2.25 -1.08; Ti(s) 2.30 -0.11 -1.09; Si(s) -2.29 0.30 -0.24; Si(s) 0.63 -2.23 -0.24; Si(s) 1.93 2.16 0.26"}}, "notes": ["Another path has a saddle in rev-vdW-DF2, at +1.32 eV from this top."], "run_times": ["a search for a fragment's poses with the learned potential PET-MAD (101 atoms): 546 s on 16 vCPUs (AMD EPYC).", "a search for a step's saddles with the learned potential PET-MAD (101 atoms): 1,627 s on 16 vCPUs (AMD EPYC).", "rev-vdW-DF2 search for a saddle and its ends in our DFT code, with the learned potential PET-MAD choosing the steps, 2 runs (101 atoms): 686 to 1,683 s each on 16 vCPUs (AMD EPYC).", "rev-vdW-DF2 relaxation of a slab in our DFT code (90 atoms): 52 s on 16 vCPUs (Intel Xeon).", "rev-vdW-DF2 single point on a slab in our DFT code, with a search for lower electronic states, 3 runs (90 to 101 atoms): 22 to 685 s each on 16 vCPUs (AMD EPYC, Intel Xeon).", "r²SCAN+rVV10 single point on a slab in our DFT code, with a search for lower electronic states, 2 runs (90 to 101 atoms): 124 to 186 s each on 16 vCPUs (AMD EPYC).", "optB88-vdW single point on a slab in our DFT code, with a search for lower electronic states, 2 runs (90 to 101 atoms): 51 to 68 s each on 16 vCPUs (AMD EPYC, Intel Xeon).", "RPBE single point on a slab in our DFT code, with a search for lower electronic states, 2 runs (90 to 101 atoms): 38 to 121 s each on 16 vCPUs (AMD EPYC, Intel Xeon).", "searches for saddles and their ends with a learned potential, and not DFT (101 atoms): 59 s on one shared H100.", "rev-vdW-DF2 force constants of an adsorbate by finite differences in our DFT code, 2 runs (101 atoms): 731 to 2,015 s each on 16 vCPUs (AMD EPYC, Intel Xeon)."]}